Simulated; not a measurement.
{"formula": "KAg2CuSe2", "space_group": "C2/m", "property": "electric field gradients and quadrupole couplings", "method": {"name": "r²SCAN", "program": "dft", "known_error": "In our tests on 74 crystals, 83 quadrupole couplings of various elements lay typically 10% from the measured ones, and within 25% four times in five, though small ones can be far off."}, "notes": ["The gradients are for atoms at rest. Vzz is the tensor's principal value of largest size. A coupling is the size of eQVzz/h, for the isotope's tabulated quadrupole moment Q (Stone, IAEA, INDC(NDS)-0833, 2021). A site's number counts its element's sites in the structure's order.", "The remaining notes are on the crystal's structure and ground state.", "r²SCAN puts Cu's and Ag's filled d levels too high, so such a compound's gap is typically 0.6 to 1.1 eV too narrow, and can close."], "structure": {"cell": {"a": 16.014, "b": 4.215, "c": 8.691, "beta": 111.72}, "sites": [["K", "4i", 0.1287, 0, 0.05], ["Ag", "4i", 0.0648, 0, 0.4255], ["Ag", "4i", 0.3136, 0, 0.571], ["Cu", "4i", 0.3856, 0, 0.3285], ["Se", "4i", 0.2011, 0, 0.7236], ["Se", "4i", 0.4924, 0, 0.7711]], "relaxed_in": "r²SCAN", "starting_structure": "a calculated one, made by putting other elements into a structure from the Materials Project or the Crystallography Open Database and relaxing it with the learned potential PET-OMat"}, "values": {"sites": {"K": {"Vzz_1e21_V_per_m2": -0.64, "asymmetry": 0.3, "isotope": "39K", "quadrupole_coupling_size_MHz": 0.938, "highest_NQR_line_MHz": 0.476}, "Ag1": {"Vzz_1e21_V_per_m2": 12.6, "asymmetry": 0.22}, "Ag2": {"Vzz_1e21_V_per_m2": -9.03, "asymmetry": 0.54}, "Cu": {"Vzz_1e21_V_per_m2": 7.32, "asymmetry": 0.25, "Vzz_axis": "at 77° to its shortest bond (to Se)", "isotope": "63Cu", "quadrupole_coupling_size_MHz": 38.9, "highest_NQR_line_MHz": 19.7}, "Se1": {"Vzz_1e21_V_per_m2": 7.89, "asymmetry": 0.35}, "Se2": {"Vzz_1e21_V_per_m2": 9.15, "asymmetry": 0.33}}}, "ground_state": {"method": "r²SCAN", "program": "dft", "energy_above_hull_meV_per_atom": 27, "magnetic_order": "none"}, "notes_on_the_results": {"notes": ["By Löwdin's projections, Cu's d orbitals hold 9.83 electrons, and dxy + dx²−y² − (dxz + dyz)/2 − dz² is 0.00, with z along the axis of Vzz. These counts move charge from anions to cations, so they compare only between sites with like neighbours, and to about 0.03 electron. A positive imbalance makes Vzz more positive, but uneven p orbitals, which aren't counted, often outweigh it."]}, "run_times": {"this_property": ["r²SCAN single point with electric field gradients, 2 runs (12 atoms): 32 s (384 k-points) and 50 s (864 k-points) on 16 vCPUs (Intel Xeon).", "r²SCAN single point (12 atoms, 384 k-points): 34 s on 16 vCPUs (Intel Xeon).", "Together these used 31 vCPU-minutes."]}}